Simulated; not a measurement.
{"property": "segregation of a dopant, solute or vacancy to a planar fault", "host": "Os", "host_structure": "hcp", "fault": "I2 stacking fault on (0 0 0 1)", "guest": "Cd on a site of Os", "series": ["Guests on sites of Os at the I2 stacking fault on (0 0 0 1) in hcp Os"], "definition": "A segregation energy is that of the cell with the guest at a site, less that with it at the reference, 11.9 Å from the fault's middle. A negative one means that the fault binds the guest.", "method": "r²SCAN, with plane waves and PAW, in a fixed periodic cell of 144 sites, in which the faults lie 26 Å apart and the guest 9.5 Å from its images. The learned potential PET-MAD, which knows no charge, relaxed 15 starts, with the guest or its neighbours pushed off each site. r²SCAN relaxed every atom, from each ideal site, keeping each start's symmetry. The plane waves faded out smoothly about a cutoff of 540 eV, with Gaussian smearing of 0.2 eV, and energies are taken to zero width. It was relaxed on 4×4×1 k-points, and its energy is on 7×7×2. The DFT code's search for lower electronic states ran on each final structure, on the coarser mesh, and included magnetic ones. PBEsol and RPBE repeated the main sites as single points on r²SCAN's structures, at 330 and 330 eV. The structures were scaled by 0.997 for PBEsol and 1.010 for RPBE, which brings the pure host to that functional's own volume. There is no spin–orbit coupling, and no vibration or temperature. Neighbours are listed out to 3.26 Å, or to 1.22 times the nearest one's distance if that is more.", "known_errors": "No segregation energy has been checked directly. The changes that they imply in an intrinsic fault's energy missed their check against four measured alloys of Cu and Ag, with 5 to 10% of solute: all fell, as measured, but the median error was 75% (8 mJ/m²), and the three of Cu fell too far. Wider or longer cells, or denser k-meshes, moved the energies of ten substitutional solutes in nonmagnetic elemental metals by 0.005 eV (5%) on average, and at most by 0.02. Larger cells weren't tried in compounds. A search with three times the starts and no symmetry changed one of 13 cases drawn at random, none of them an interstitial, by over 0.01 eV. That was Ni in TiN, by 0.06, which can leave its site in several directions. A metal's expansion is an estimate, corrected by the finer mesh's stress and a guessed stiffness, and can differ by 0.05 Å from its relaxed structure's.", "doubts": ["Some of these results are doubtful; see the notes after them."], "segregation_energy_on_the_site_nearest_the_fault's_middle_eV": {"r2SCAN": -0.965, "PBEsol": -0.877, "RPBE": -0.904}, "agreement": "The methods agree on the sign. They span 0.088, or 10% of their mean size.", "sites": [{"height_ang": -1.13, "segregation_energy_eV": {"r2SCAN": -0.965, "PBEsol": -0.877, "RPBE": -0.904}, "r2SCAN": {"without_the_guest": {"stacking": "cubic", "neighbours_ang": "3 Os at 2.678, 6 Os at 2.738, 3 Os at 2.753", "bader_charge_e": -0.02}, "neighbours_ang": "6 Os at 2.788, 6 Os at 2.835", "move_off_the_site_ang": 0.08, "bader_charge_e": 0.39, "segregation_on_the_coarser_mesh_eV": -1.004}}, {"height_ang": -3.29, "segregation_energy_eV": {"r2SCAN": -0.226, "PBEsol": -0.194, "RPBE": -0.207}, "r2SCAN": {"without_the_guest": {"stacking": "hexagonal", "neighbours_ang": "3 Os at 2.661, 3 Os at 2.678, 6 Os at 2.738", "bader_charge_e": 0.02}, "neighbours_ang": "3 Os at 2.769, 9 Os at 2.777", "move_off_the_site_ang": 0.06, "bader_charge_e": 0.39, "segregation_on_the_coarser_mesh_eV": -0.239}}, {"height_ang": -5.43, "segregation_energy_eV": {"r2SCAN": 0.115}, "r2SCAN": {"without_the_guest": {"stacking": "hexagonal", "neighbours_ang": "3 Os at 2.661, 3 Os at 2.684, 6 Os at 2.738", "bader_charge_e": 0.0}, "neighbours_ang": "3 Os at 2.739, 3 Os at 2.745, 6 Os at 2.785", "move_off_the_site_ang": 0.03, "bader_charge_e": 0.39, "segregation_on_the_coarser_mesh_eV": 0.098}}, {"height_ang": -9.76, "segregation_energy_eV": {"r2SCAN": -0.071}, "r2SCAN": {"without_the_guest": {"stacking": "hexagonal", "neighbours_ang": "6 Os at 2.675, 6 Os at 2.738", "bader_charge_e": 0.0}, "neighbours_ang": "6 Os at 2.750, 6 Os at 2.784", "move_off_the_site_ang": 0.01, "bader_charge_e": 0.39, "segregation_on_the_coarser_mesh_eV": -0.072}}, {"height_ang": -11.91, "role": "the reference", "stands_at_eV": 0.0, "r2SCAN": {"without_the_guest": {"stacking": "hexagonal", "neighbours_ang": "3 Os at 2.673, 3 Os at 2.678, 6 Os at 2.738", "bader_charge_e": 0.0}, "neighbours_ang": "6 Os at 2.748, 6 Os at 2.785", "move_off_the_site_ang": 0.0, "bader_charge_e": 0.39}}], "change_in_the_fault's_energy_for_each_percent_of_those_sites_mJ_per_m2": {"about": "It's an estimate for dilute guests spread at random, with no segregation. One part sums the energies on the 6 atomic planes of Os nearest the fault, and is uncertain by about 10.5, from the reference alone. The other is from the fault's own stress, as each per cent changes the lattice by +0.098%, taken as alike along all axes.", "r2SCAN": -48.1, "its_parts": {"from_the_sites": -53.1, "from_the_lattice": 5.0}}, "relaxation_volume_at_the_reference_from_the_cell's_pressure_r2SCAN_ang3": 4.1, "clean_fault_r2SCAN": {"energy_mJ_per_m2": 810, "expansion_along_the_normal_ang": 0.08, "volume_for_each_site_ang3": 14.06}, "perfect_crystal_r2SCAN": {"space_group": "P6_3/mmc (194)", "unstrained_cell_to_which_the_indices_refer": {"a_ang": 2.738, "b_ang": 2.738, "c_ang": 4.318, "alpha": 90.0, "beta": 90.0, "gamma": 120.0}, "bulk_modulus_at_fixed_shape_and_sites_GPa": 427}, "structures_r2SCAN": {"about": "The atoms are those nearest the guest, in Å from it, with z along the fault's normal.", "cell_ang": [[8.214, -4.743, 0.0], [0.0, 9.485, 0.0], [-1.369, -0.79, 25.987]], "at_a_height_of_-1.13_ang": ["Cd 0.000 0.000 0.000", "Os 0.003 -1.649 2.246", "Os -1.427 0.827 2.246", "Os -1.380 -0.797 -2.287", "Os 0.003 1.596 -2.286", "Os 1.383 -0.796 -2.286", "Os 1.435 0.828 2.244", "Os 1.400 2.464 -0.065", "Os 2.834 -0.020 -0.065", "Os 1.433 -2.445 -0.067", "Os -1.401 2.463 -0.067", "Os -1.436 -2.446 -0.067", "Os -2.837 -0.021 -0.067", "Os -2.707 -1.563 2.162", "Os 2.714 -1.564 2.159", "Os 0.002 3.133 2.159", "Os 0.001 -3.139 -2.229", "Os -2.717 1.570 -2.229", "Os 2.722 1.571 -2.230", "Os 0.001 0.000 -4.392", "Os 0.001 1.582 4.347", "Os 1.370 -0.791 4.347", "Os -1.370 -0.791 4.349", "Os -1.338 -3.931 2.187", "Os -4.074 0.806 2.187", "Os 1.350 -3.933 2.185", "Os -2.731 3.135 2.185", "Os 4.104 2.369 -0.083", "Os -0.004 4.743 -0.082", "Os 4.106 -2.375 -0.082"], "at_the_reference": ["Cd 0.000 0.000 0.000", "Os 1.390 0.803 2.228", "Os 0.000 -1.603 -2.231", "Os -1.389 0.801 -2.231", "Os -0.001 -1.606 2.230", "Os -1.391 0.802 2.230", "Os 1.391 0.803 -2.230", "Os 1.391 2.413 0.001", "Os 2.785 -0.002 0.001", "Os -1.394 -2.411 0.001", "Os 1.394 -2.411 0.001", "Os -2.785 -0.002 0.001", "Os -1.391 2.413 0.001", "Os -2.730 -1.576 2.153", "Os 2.729 -1.576 2.153", "Os 0.000 3.151 2.153", "Os -2.729 -1.575 -2.157", "Os 2.729 -1.575 -2.157", "Os 0.000 3.151 -2.157", "Os 0.000 0.000 4.318", "Os 0.002 0.001 -4.320", "Os 1.366 -3.956 2.169", "Os -2.743 3.161 2.169", "Os -1.367 -3.957 2.169", "Os -4.110 0.794 2.169", "Os 1.368 -3.956 -2.172", "Os -2.742 3.163 -2.172", "Os 2.743 3.163 -2.172", "Os 4.111 0.794 -2.172", "Os 0.000 -4.741 0.001"]}, "notes_on_the_results": {"doubts": ["The two farthest sites differ by 0.071 eV, or 7% of the largest energy near the fault, so the reference is that uncertain."]}, "run_times": ["r²SCAN relaxation of the perfect crystal, in the DFT code (2 atoms): 24 s on 8 vCPUs (AMD EPYC).", "r²SCAN relaxation of a fault, with single points of it and of the perfect crystal, in the DFT code (12 atoms): 602 s on 16 vCPUs (AMD EPYC 9755).", "a search of a guest's sites and forms on the learned potential PET-MAD (144 atoms): 50 s on 16 vCPUs (Intel Xeon).", "r²SCAN runs of the wide cell without a guest, in the DFT code, 2 runs (144 atoms): 215 to 1,464 s each on 16 vCPUs (AMD EPYC 9755, Intel Xeon 6975P-C).", "r²SCAN relaxation and single point of a guest at one site, in the DFT code, 5 runs (144 atoms): 3,226 to 5,073 s each on 16 vCPUs (AMD EPYC, AMD EPYC 9755, Intel Xeon).", "PBEsol search for the perfect crystal's volume, in the DFT code (2 atoms): 12 s on 8 vCPUs (AMD EPYC).", "PBEsol single points on r²SCAN's structures, in the DFT code, 3 runs (144 atoms): 863 to 1,038 s each on 16 vCPUs (AMD EPYC 9755, Intel Xeon 6975P-C).", "RPBE search for the perfect crystal's volume, in the DFT code (2 atoms): 15 s on 8 vCPUs (AMD EPYC).", "RPBE single points on r²SCAN's structures, in the DFT code, 3 runs (144 atoms): 1,085 to 1,877 s each on 16 vCPUs (Intel Xeon 6975P-C, Intel Xeon Platinum 8375C)."]}